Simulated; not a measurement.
{"formula": "CsAlTiO4", "space_group": "Imm2", "property": "Bader charges", "method": {"name": "r²SCAN, with Bader's analysis of the density", "program": "our DFT code", "known_error": "In our tests on over 100 crystals, our DFT code's and VASP's mean charges of an element differed by 0.01 e in the median, and by about 0.3 e at most, in perchlorates, where our DFT code's match a calculation with all the electrons."}, "notes": ["Sites are numbered by element in the order of the structure's list, and are given only where an element's atoms differ by 0.05 e or more.", "A Bader charge is not an oxidation state: in a salt it's usually smaller, and in an alloy it also counts how the atoms share the space.", "Our own script averages the atoms' charges, and gives any maximum of the density on a bond between two like atoms of a non-metal or metalloid to those atoms.", "The remaining notes are on the crystal's structure and ground state.", "In a wide-gap oxide of Ti, V, Nb, Ta, Mo or W, the gap in r²SCAN is typically 0 to 15% below the measured edge of absorption, by our tests."], "caution": "The crystal's structure or ground state is in some doubt; see the notes after the results.", "structure": {"cell": {"a": 5.753, "b": 8.971, "c": 9.985}, "sites": [["Cs", "2a", 0, 0, 0], ["Cs", "2b", 0, 0.5, 0.0989], ["Al", "4d", 0, 0.187, 0.3726], ["Ti", "4d", 0, 0.2961, 0.7126], ["O", "2a", 0, 0, 0.3426], ["O", "2b", 0, 0.5, 0.704], ["O", "4d", 0, 0.2258, 0.5451], ["O", "8e", 0.2468, 0.2728, 0.3]], "relaxed_in": "r²SCAN", "starting_structure": "a calculated one from the Materials Project"}, "values": {"mean_charges_e": {"Cs": 0.88, "Al": 2.57, "Ti": 2.26, "O": -1.43}, "charges_of_unlike_sites_e": {"O1": -1.7, "O2": -1.23, "O3": -1.41, "O4": -1.42}, "mean_basin_volumes_Å3": {"Cs": 38.1, "Al": 3.5, "Ti": 8.4, "O": 19.3}}, "ground_state": {"method": "r²SCAN", "program": "our DFT code", "energy_above_hull_meV_per_atom": 13, "magnetic_order": "none"}, "notes_on_the_results": {"notes": ["The remaining notes are on the crystal's structure and ground state.", "The crystal lies 13 meV per atom above another structure of this formula, one built by analogy with a form of CsAlSiO₄, in space group Pna2_1."]}, "run_times": {"this_property": ["Our DFT code, r²SCAN single point with Bader charges (14 atoms, 192 k-points): 34 s on 4 vCPUs (Intel Xeon)."]}}